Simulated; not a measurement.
{"formula": "MnNi4Pd", "space_group": "F-43m", "property": "orbital make-up of the electronic states", "method": {"name": "r²SCAN, with Löwdin's projections of the states", "program": "our DFT code", "known_error": "In our tests on 61 crystals, our DFT code and VASP agreed within 0.05 eV on a centre and 1 point on a share nine times in ten, but another choice of orbitals often changes a share by 10 to 60% of itself, and typically moves a centre by 0.1 eV, or by 0.3 for an early metal's d and 0.7 for a metal's p."}, "notes": ["Our DFT code projects the states on free atoms' orbitals, made orthogonal by Löwdin's method, and our own script averages over energy, so counts and shares are approximate.", "A shell's centre is the mean energy of the middle 80% of its filled states, over all its element's atoms, and its marks are the means around their 10% and 90% points. Its count includes its share of the bonds, so a formally empty shell has one too.", "Energies are from the Fermi level, and states are counted down to −12 eV. A shell may have gaps between its marks, so its centre is a mean and needn't be a level. Weight in a distant band can pull a mark far out, and the centre too.", "Densities of states are of both spins, and are converged to about 5%, except beside narrow peaks and in dips. Those at the Fermi level are averaged over about 0.1 eV, so beside a steep edge they take in its tail.", "The rest of the states lies in shells that aren't named, such as most elements' outer s, or in no orbital, as between the atoms. Most metals' empty p shells aren't projected on, so their neighbours' counts and shares take in part of that weight.", "The remaining notes are on the crystal's structure and ground state.", "r²SCAN can give a metal moments that are too large, or that the real one lacks, and can choose the wrong order."], "structure": {"cell": {"a": 6.611}, "sites": [["Mn", "4a", 0, 0, 0], ["Ni", "16e", 0.6246, 0.6246, 0.6246], ["Pd", "4c", 0.25, 0.25, 0.25]], "relaxed_in": "r²SCAN", "starting_structure": "a calculated one from the Alexandria database"}, "values": {"filled_shells": {"Mn 3d": {"electrons_per_atom": 5.5, "centre_eV": -2.79, "lower_mark_eV": -4.5, "upper_mark_eV": -1.0}, "Ni 3d": {"electrons_per_atom": 8.8, "centre_eV": -2.01, "lower_mark_eV": -4.0, "upper_mark_eV": -0.5}, "Pd 4d": {"electrons_per_atom": 9.4, "centre_eV": -2.99, "lower_mark_eV": -4.7, "upper_mark_eV": -0.8}}, "states_at_the_fermi_level_per_eV_per_atom": 0.91, "mean_states_per_eV_per_atom_in_ranges_from_the_fermi_level": {"−1.5 to 0 eV": 2.1, "−0.3 to 0 eV": 1.33, "0 to 0.3 eV": 0.77, "0 to 1.5 eV": 0.55}, "shares_at_the_fermi_level_percent": {"Ni 3d": 73, "Pd 4d": 11, "Mn 3d": 4, "the rest": 12}, "states_at_the_fermi_level_per_eV_per_atom_of_its_element": {"Mn 3d": 0.24, "Ni 3d": 0.99, "Pd 4d": 0.58}}, "ground_state": {"method": "r²SCAN", "program": "our DFT code", "energy_above_hull_meV_per_atom": 105, "magnetic_order": "ferromagnetic"}, "notes_on_the_results": {"notes": ["Within 1.5 eV of the Fermi level the density of states, per eV and atom and averaged over about 0.1 eV, is highest (3.01) at −0.95 eV. It stays above half of that from −1.43 to −0.23 eV. Within 1.5 eV of the Fermi level it is lowest (0.38) at +1.15 eV."]}, "run_times": {"this_property": ["Our DFT code, r²SCAN single point with density of states (6 atoms, 9×9×9 k-mesh, 17×17×17 k-mesh for the density of states, spin-polarised): 93 s on 4 vCPUs (Intel Xeon)."]}}